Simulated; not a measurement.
{"formula": "GaAl3O6", "space_group": "P-1", "property": "point defect", "of": {"defect": "interstitial Ga"}, "method": {"name": "r²SCAN supercell at one k-point, searched from several starting structures in PBEsol, relaxed in VASP, given its energies by single points in our DFT code, corrected for its size, and set against HSE06's band edges, with VASP's changes of energy in a larger supercell of 240 atoms", "program": "VASP 6.6.1 for the supercells' structures, with our DFT code for their energies, our DFT code for the band edges and the permittivity, and pydefect 0.10.1 for the correction", "known_error": "This sort of defect wasn't checked systematically, but donors' levels deeper than 0.1 eV were 0.4 eV from measured ones on average, and anion vacancies' 0.6 eV; formation energies were 0.5 eV off for Schottky and Frenkel pairs, nearly all in halides, and a like calculation of neutral oxygen vacancies was 0.8 eV off; those tests had no larger supercell. All those tests but the oxygen vacancies' had VASP's energies for the supercells, and not our DFT code's. The cells weren't relaxed again in our DFT code, which would usually change the energies only slightly. A capture's relaxation and emission peak are more sensitive to that."}, "notes": ["Charges from +3 to +1 were calculated, in a supercell of 120 atoms whose images lie 10.2 Å apart. There, at one mean-value k-point, away from Γ, VASP relaxed 44 defect structures with PBEsol, and then, with r²SCAN, the best at each charge that the defect held. A relaxation stops, often at its first step in the second functional, once it is predicted to gain under 4 meV more in the first or 8 meV in the second, and that gain is counted. One that runs out of steps may have up to 50 meV left. The size correction (after Kumagai and Oba) uses a static permittivity of 8.2 to 9.6 by axis.", "The remaining notes are on the crystal's structure and ground state.", "The gap in r²SCAN is typically 20 to 30% too narrow, by our tests."], "caution": "Some of these results are doubtful; see the notes after them.", "values": {"host_band_gap_eV": 5.76, "stable_charges": [3, 1], "further_charges_may_be_stable": true, "transition_levels": [{"charges": "+3/+1", "above_valence_band_eV": 3.68, "below_conduction_band_eV": 2.08}], "formation_energy_with_fermi_level_at_valence_band_top_eV": {"+3": -4.49, "+2": -0.73, "+1": 2.86}, "formation_energy_with_fermi_level_in_mid_gap_eV": 4.15, "growth_for_these_energies": {"favours_the_defect": "most", "chemical_potentials_from_elements_at_0_K_eV": {"Ga": -0.18}, "in_equilibrium_with": ["the phases into which the crystal would decompose, in its place", "solid Al₂O₃ from the Materials Project", "solid GaO from our own calculations"]}, "opposite_growth": {"chemical_potentials_from_elements_at_0_K_eV": {"Ga": -3.57}, "in_equilibrium_with": ["the phases into which the crystal would decompose, in its place", "O₂ gas at 1000 K and 1 bar", "solid Al₂O₃ from the Materials Project"], "adds_to_formation_energy_eV": 3.39}, "capture_of_a_carrier": {"charge_before": 1, "captures": "hole", "zero_phonon_line_eV": 3.6, "relaxation_energy_eV": 1.55, "mean_phonon_energy_meV": null, "huang_rhys_factor": null, "classical_barrier_to_nonradiative_capture_eV": null, "emission_peak_if_radiative_eV": 2.05, "emission_width_at_300_K_eV": 0.85}}, "structure": {"cell": {"a": 5.67, "b": 5.864, "c": 6.13, "alpha": 76.17, "beta": 76.28, "gamma": 89.99}, "sites": [["Ga", "2i", 0.2041, 0.2051, 0.181], ["Al", "2i", 0.2035, 0.7043, 0.1822], ["Al", "2i", 0.3173, 0.0799, 0.6822], ["Al", "2i", 0.3179, 0.579, 0.6813], ["O", "2i", 0.1093, 0.3299, 0.6803], ["O", "2i", 0.1165, 0.8329, 0.6678], ["O", "2i", 0.2577, 0.5078, 0.003], ["O", "2i", 0.2586, 0.9907, 0.0034], ["O", "2i", 0.433, 0.6613, 0.3453], ["O", "2i", 0.4389, 0.1643, 0.3518]], "relaxed_in": "r²SCAN", "starting_structure": "an ordered model of a disordered alloy, made by putting other elements into a structure from the Materials Project or the Crystallography Open Database and relaxing it with the learned potential PET-OMat"}, "ground_state": {"method": "r²SCAN", "program": "our DFT code", "energy_above_hull_meV_per_atom": 12, "magnetic_order": "none"}, "notes_on_the_results": {"notes": ["Aligned by the mean electrostatic potential, HSE06's valence-band top lies 0.90 eV below r²SCAN's, and its conduction-band bottom 0.22 eV above r²SCAN's, whose gap is 4.64 eV with the supercell's settings. Unless it is said below, a deep level stays put while those edges move, so its depth changes by that edge's shift.", "The formation energies and levels are from single points in our DFT code with r²SCAN, at the same k-point, on the structures that VASP relaxed: the perfect cell's and the defect's at charges of +3, +2 and +1. The elements' energies are our DFT code's too, as the chemical potentials are. The structures, the spins, the orbitals that decide which states count, the band masses, the changes in the larger supercell and the relaxation that follows a capture are VASP's. So are r²SCAN's own gap and band edges above, and the energy by which the perfect crystal traps a carrier, which therefore compares only roughly with the energies here.", "With r²SCAN, VASP also relaxed the states that are stable or nearly so in a larger supercell, of 240 atoms whose images lie 14.1 Å apart, and corrected them likewise. That changed their energies by +0.06 eV at +3, −0.02 eV at +2 and −0.03 eV at +1. The results include those changes, while the structures, the relaxation that follows a capture and any other state's energy are the first cell's. Counting from the valence-band top, the first cell alone gave (+3/+1) at 3.72 eV; (+1/0) shallow, about 0.066 eV from the conduction-band bottom by a hydrogen-like model. Not all of that is settled.", "The level (+3/+1) takes more than one electron at once, but there the charge +2 lies 0.08 eV higher, so near that a negative U isn't shown.", "At a charge of +3, it has 4 O at 1.78 to 1.88 Å, and one Ga atom has moved 1.4 Å away from it. At a charge of +1, it has 3 O at 1.88 to 2.04 Å, and one Ga atom has moved 1.1 Å away from it.", "These energies put the crystal 12 meV per atom above its competing phases of other formulas, which is within the functional's error, so it is taken as level with them, which narrows the chemical potentials' range or fixes them. From its element at 0 K, whatever else that would form, it costs 0.18 eV less.", "At a charge of +1 the defect can capture a hole from the valence-band top, which frees 3.60 eV. The atoms then move, and give 1.55 eV to phonons, so the emission peaks at 2.05 eV. Of that relaxation, 0.40 eV is the correction for the cell's size, mostly for the ions' polarisation beyond it. The motion and its forces are only those within the cell. By the forces that set off that motion, the phonons' mean energy is 75 meV, and so the Huang–Rhys factor is 21. That makes the band 0.80 eV wide at half its height in the cold, and 0.85 eV at 300 K. The two states' parabolas cross 0.68 eV up, which is the classical barrier to capture without light. Any error in HSE06's gap passes into these energies. This capture is at the level (+2/+1), 3.60 eV above the valence-band top and 2.17 eV below the conduction-band bottom. That isn't among the levels above, since the state at a charge of +2 misses being stable by 0.08 eV where it comes nearest. In that state, with one unpaired electron and 54% of the atoms' spin on one Ga and one O, it has 4 O at 1.85 to 1.98 Å, and one Ga atom has moved 1.2 Å away from it. The atoms' path between the two charges isn't known, so the phonons' energy, the Huang–Rhys factor and the barrier can't be trusted. The hole is taken from its band's edge, though by this method it first traps itself in this crystal, by 0.67 eV, which would lower the zero-phonon line by as much. In our tests in GaN, this method's emission peaks were 0.15 to 0.9 eV too low.", "No run was made at a negative charge, since the search stops where PBEsol shows no level of the defect's own for more electrons, so such a state isn't ruled out. No search was made for a distortion that traps its electron on the host's atoms, and one so light is taken to stay free.", "No charge more negative than +1 was calculated. The defect may rearrange again to take more carriers, so which of those are stable isn't known.", "These numbers aren't settled, and are only for information. With the Fermi level at the valence-band top, the formation energy came out at 8.56 eV at a charge of 0. Counted from the valence-band top, the runs put the level (+1/0) at 5.70 eV.", "O₂ is taken as no richer than at 1000 K and 1 bar, and all else is at 0 K. With the Fermi level less than 1.50 eV above the valence-band top its energy is below zero, so it would form until it had pushed the Fermi level back.", "The size correction reaches 2.2 eV in the first supercell, so the energy at a charge of +3 is less sure. Each charge's spin was chosen in PBEsol, at a k-point that splits degenerate levels, so a higher one may be the true one. Only its likeliest places were calculated, so a lower one may have been missed. Only the nearest neighbours are listed, so longer bonds may be left out. HSE06 often makes so wide a gap too narrow, by a few tenths of an eV or, in the widest, by over 2 eV, so levels may lie further from one edge or both than is given, and one just inside the true gap may be missed. The edges' error also passes into the formation energies of charged states, and of those with a shallow or localised carrier."]}, "run_times": {"this_property": ["Our DFT code, r²SCAN single point, 5 runs: from 9 s (20 atoms, 48 k-points) to 1.9 min (121 atoms, 1 k-point, spin-polarised, charged cell) on 4 vCPUs (Intel Xeon), summing to 6.0 min.", "Our DFT code, HSE06 single point with band energies (20 atoms, 36 k-points, bands at 6 k-points): 82 s on 16 vCPUs (AMD EPYC).", "Our DFT code, r²SCAN single point with band energies (20 atoms, 100 k-points, bands at 4 k-points): 10 s on 4 vCPUs (AMD EPYC 9R45).", "Our DFT code, r²SCAN DFPT Γ-point phonons, permittivity and Born charges with their ground state (20 atoms, 48 k-points, further k-points of its own for the field's response): 4 s on one H100 GPU.", "pydefect, finite-size charge corrections, 52 runs: 2 to 4 s each on 4 vCPUs, summing to 2.1 min.", "Its runs, timed or not, include those on the perfect crystal, and any on an element, but not those behind its hull of competing phases."]}}